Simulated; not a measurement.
{"formula": "BeSe", "space_group": "F-43m", "property": "barrier to an ion's migration", "of": {"ion": "Be", "charge": 2, "mechanism": "interstitial", "path": "the easiest"}, "method": {"name": "r²SCAN in a supercell, on paths from nudged elastic bands in the learned potential PET-MAD", "program": "The DFT code, with UPET 0.3.1 and ASE 3.30 for the paths", "known_error": "For insulators' own interstitials we have compared only four barriers with measurements, and plain r²SCAN was 0.2 to 0.4 eV too low for F in three fluorites, and 0.06 for Ag in AgBr."}, "notes": ["The barrier is the least energy, above the lowest form of one isolated interstitial, at which the hops that were found join into an endless path. The energy to make the interstitial, its binding to other defects, and zero-point motion are left out.", "The potential's own values, the hops' lengths and the size corrections come from structures that the learned potential PET-MAD relaxed and DFT didn't. The potential was trained on r²SCAN, and has no notion of charge.", "Each energy has its own size correction, for the strain between the defect and its periodic copies, which the potential finds in a cell of 324 atoms.", "Fixed settings of the search for hops, unless a run says otherwise: BFGS relaxes the defect's forms to 0.015 eV/Å or for 150 steps, whichever comes first. A band starts with 5 to 9 images between its ends, and has springs of 1 eV/Å² and the improved tangent. FIRE moves it to 0.3 eV/Å or for 25 steps, and then, with its top image climbing and looser limits for the others, to 0.04 eV/Å or for 80 steps. A band that passes a resting place is split there. A top image that hasn't settled is then moved on its own, by BFGS. A hop is given up if its ends relax to other places, if over 0.12 eV/Å is left on its top image, or if an atom jumps over 2.2 Å between images. In a larger cell BFGS relaxes each form and saddle to 0.01 eV/Å or for 110 steps, with a saddle kept from moving along its band. Any band still running 120 minutes into the search is stopped, and so is any relaxation at 180 minutes.", "Fixed settings of DFT's correction of a hop: it takes up to 10 quasi-Newton steps, which start from the potential's force constants and move no atom over 0.2 Å. They end once the next is predicted to change the energy by under 0.02 eV, or 0.06 after the last that is allowed, and that change is added. A saddle whose first forces reach 0.15 eV/Å (rms) is also tested by a step off it, if any step is left.", "The remaining notes are on the crystal's structure and ground state.", "The gap in r²SCAN is typically 20 to 30% too narrow, by our tests."], "caution": "Some of these results are doubtful; see the notes after them.", "structure": {"cell": {"a": 5.162}, "sites": [["Be", "4a", 0, 0, 0], ["Se", "4c", 0.25, 0.25, 0.25]], "relaxed_in": "r²SCAN", "starting_structure": "a calculated one from the Materials Project"}, "values": {"barrier_eV": 0.64, "path_crosses_the_crystal": "in all three directions", "hops_calculated_in_DFT": [{"between": "form A and form B", "length_Å": 2.22, "direction": "along ⟨111⟩", "saddle_above_the_lowest_form_eV": 0.64}], "energy_above_the_lowest_form_eV": {"form A": 0.0, "form B": 0.63}, "neighbours_of_the_moving_ion": {"at_the_limiting_saddle": "3 Se at 2.28 Å and 3 Be at 2.30 Å", "nearest_other_atom_there": "Be at 2.81 Å", "nearest_Se_there_had_they_not_moved": "2.31 Å"}, "size_correction_in_the_barrier_eV": 0.08, "by_the_learned_potential_alone": {"barrier_eV": 0.73, "energies_along_the_limiting_hop_without_size_correction_eV": [0.0, 0.25, 0.53, 0.62, 0.65, 0.65, 0.63], "limiting_hop_bows_by_Å": 0.0}}, "ground_state": {"method": "r²SCAN", "program": "dft", "energy_above_hull_meV_per_atom": 0, "magnetic_order": "none"}, "notes_on_the_results": {"notes": ["The supercell has 54 atoms and repeats every 11.0 Å, with the crystal's lattice held. The interstitial is made by adding Be²⁺, against a uniform background charge, so no polaron goes with it.", "As the potential relaxes it, without DFT, the interstitial can rest in several forms. Form A is at (0.00, 0.00, 0.50), with 4 Se at 2.21 Å and 6 Be at 2.68 Å. Form B, which is 0.72 eV higher, is at (0.25, 0.25, 0.75), with 6 Se at 2.54 Å and 4 Be at 2.36 Å.", "For the interstitial, DFT's energy is that of a structure which the potential relaxed and DFT didn't, since DFT's forces on it were already small.", "On the potential's interstitial and saddle, r²SCAN found forces of 0.10 eV/Å (rms). Relaxing the saddle in r²SCAN moved atoms by up to 0.14 Å. That took 1 step for the saddle.", "In the supercell the potential has 0.65 eV for the saddle that limits its own easiest path, and on the same structures, with no atom moved, a second potential, PET-OMat, has 0.15 eV.", "The search follows a limited number of forms and hops, and can miss a lower path. Of 2 candidate hops, 1 was followed to a saddle."]}, "run_times": {"this_property": ["The learned potential PET-MAD, relaxations and nudged elastic bands for an interstitial's hops (55 atoms, at least 1 path, minima and saddles relaxed again with 325 atoms): 98 s on 16 vCPUs (AMD EPYC).", "The learned potential PET-MAD, finite-difference Hessian to precondition DFT's steps, 3 runs (55 atoms): 33 to 77 s each on 4 vCPUs, summing to 3.1 min.", "r²SCAN single point, 5 runs (55 atoms, 1 k-point, charged cell): 9 to 10 s each on 4 vCPUs (AMD EPYC), summing to 46 s.", "Together these used 42 vCPU-minutes."]}}